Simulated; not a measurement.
{"material": "amorphous Sr₀.₈La₀.₂O₀.₈N₀.₂ on monolayer MoS₂", "family": "amorphous insulators on monolayer channels", "design": {"channel": "MoS2", "host": "Sr", "guest": "La", "share": 0.2, "nitrogen": 0.2}, "what": "one periodic stack of amorphous Sr₀.₈La₀.₂O₀.₈N₀.₂ and monolayer MoS₂, with two interfaces", "formula": "La11Mo12Sr44H8N11O48S24", "method": "A stack is periodic, with one perfect trigonal prismatic sheet of 12 formula units between the two faces of a film of the insulator. The film was melted and quenched alone by the learned potential PET-MAD, with every mass set to 25 u, and four hydrogens on each face, which extra anions balance (two H₂O in an oxide). Restraints kept it within 21 Å, the anions apart, and each hydrogen on an anion near its face. That potential, with D3's dispersion, laid the sheet on the film and set the stack's height. Then r²SCAN+rVV10 relaxed its atoms for up to about eight steps at Γ, and r²SCAN at one other k-point lined up the sheet and the film's middle by the potentials at their atoms. The insulator's edges are medians over 6 cells of the glass alone, which PET-MAD quenched and r²SCAN relaxed. They are from PBE0 with 1/ε∞ of exact exchange, in one snapshot of PET-MAD's zero-point and 300 K vibrations. The sheet is cut from the 2H crystal, as r²SCAN+rVV10 relaxes that. Its edges are the free sheet's in HSE06, each moved as spin–orbit coupling moves r²SCAN's. The code is our DFT code, but for the crystal, the spin–orbit shifts and the glass's ε∞, which are VASP's.", "check_against_measurements": {"summary": "This method failed its check, against 20 barriers for holes by photoemission on MoS₂ and WS₂ of one or more layers. A change of insulator was 1.31 eV off (root mean square), where 0.5 was allowed and predicting no change gives 1.28. The values were 1.0 eV off, and the worst, one each of TiO₂ and ZnO, 2.5 eV. Three changes of channel on silica were 0.95 eV off, against 0.57. Six conduction edges by internal photoemission were from 0.4 eV too low to 1.4 eV too high. These figures are from before hydrogen was tethered to the anions in the melt. The channel's gap, which the barrier for electrons subtracts, is unchecked, as are the density, the permittivity and the bonds.", "properties": {}}, "caveats": ["The barriers rest on the dipoles of the film's faces, which the potential and the assumed amount of hydrogen set, and the standard errors leave that out. The potential feels no long-range field, and nothing keeps a film unpolarised. So a stack's barriers are for the film's middle, between faces whose own can differ by 2 eV. An insulator that is grown on a sheet may meet it quite differently, and its screening of the sheet's gap isn't included.", "A stack has a gap if r²SCAN gives it over 0.3 eV at its one k-point. The others are averaged in, and the mean is unsound if they are the majority.", "By our own rule, a cell is partly crystallised if its cations' strongest Bragg peak is over half a perfect crystal's. Glassy ones have 0.15 to 0.4 of it, and some lie between.", "The hybrid's gaps of these glasses can miss those of real films by about 2 eV either way. Silica's is 9.9 eV against a measured 8.9 (Afanas'ev and Stesmans, 2000).", "The quick quench leaves defects in some films, such as molecules of water, or silicon with under four anions."], "caution": "Some of these results are doubtful; see the notes after them.", "this_stack": {"electron_barrier_ev": null, "hole_barrier_ev": null, "r2scan_gap_at_one_k_point_ev": 0.031}, "mean_of_all_stacks": {"electron_barrier_ev": null, "hole_barrier_ev": null, "percent_with_a_gap": 0.0}, "partly_crystallised": false, "strongest_bragg_peak_of_the_cations": 0.366, "closest_pair_across_without_hydrogen": {"atoms": "S–O", "angstrom": 2.6}, "hydrogens_on_no_anion": 0, "oxygens_with_two_or_more_hydrogens": 0, "quench_ps": 15.3, "structure_from_learned_potential": {"lattice_angstrom": [[11.0, 0.0, 0.0], [-5.5, 9.526, 0.0], [0.0, 0.0, 27.081]], "sites_fractional": [["Mo", 0.1621, 0.6487, 0.0631], ["S", 0.8258, 0.3135, 0.007], ["S", 0.8285, 0.3181, 0.1217], ["Mo", 0.3271, 0.9832, 0.0637], ["S", 0.9947, 0.6488, 0.0061], ["S", 0.9958, 0.6495, 0.1196], ["Mo", 0.161, 0.1507, 0.0627], ["S", 0.8286, 0.8194, 0.0052], ["S", 0.8252, 0.8144, 0.1205], ["Mo", 0.326, 0.4814, 0.0613], ["S", 0.9926, 0.15, 0.0061], ["S", 0.9971, 0.1519, 0.1212], ["Mo", 0.4942, 0.8169, 0.0629], ["S", 0.1596, 0.4831, 0.0049], ["S", 0.1649, 0.4846, 0.1203], ["Mo", 0.4934, 0.3162, 0.0626], ["S", 0.1613, 0.9833, 0.0056], ["S", 0.1602, 0.9843, 0.1206], ["Mo", 0.662, 0.6506, 0.0615], ["S", 0.327, 0.315, 0.0043], ["S", 0.3271, 0.317, 0.1195], ["Mo", 0.8305, 0.9837, 0.0647], ["S", 0.4947, 0.652, 0.0041], ["S", 0.4926, 0.6462, 0.1171], ["Mo", 0.6616, 0.1502, 0.0654], ["S", 0.3275, 0.8168, 0.0059], ["S", 0.3274, 0.8167, 0.1209], ["Mo", 0.8276, 0.4818, 0.0632], ["S", 0.496, 0.1489, 0.0067], ["S", 0.4926, 0.151, 0.1215], ["Mo", 0.9932, 0.8166, 0.063], ["S", 0.6616, 0.4823, 0.0052], ["S", 0.6604, 0.4844, 0.1188], ["Mo", 0.9953, 0.3178, 0.0638], ["S", 0.6662, 0.9855, 0.0083], ["S", 0.6616, 0.9822, 0.1221], ["La", 0.4333, 0.9073, 0.7622], ["Sr", 0.2385, 0.0047, 0.3563], ["Sr", 0.0625, 0.2, 0.3606], ["N", 0.5176, 0.1598, 0.7184], ["O", 0.9129, 0.717, 0.2242], ["Sr", 0.7817, 0.2359, 0.4365], ["O", 0.8023, 0.9804, 0.8666], ["O", 0.4556, 0.8684, 0.6665], ["Sr", 0.1514, 0.7479, 0.2422], ["Sr", 0.561, 0.6866, 0.4871], ["O", 0.9378, 0.8642, 0.7865], ["O", 0.4943, 0.3979, 0.7791], ["N", 0.8318, 0.5142, 0.7946], ["Sr", 0.056, 0.2563, 0.7022], ["O", 0.2088, 0.1799, 0.4353], ["Sr", 0.5933, 0.57, 0.3188], ["Sr", 0.3364, 0.2245, 0.2493], ["O", 0.7585, 0.3585, 0.6375], ["O", 0.5656, 0.7078, 0.5834], ["Sr", 0.563, 0.7544, 0.2204], ["Sr", 0.0124, 0.9731, 0.872], ["O", 0.7677, 0.5101, 0.3156], ["Sr", 0.6182, 0.2661, 0.3437], ["O", 0.0968, 0.2035, 0.2697], ["O", 0.467, 0.0001, 0.3631], ["Sr", 0.9701, 0.4482, 0.5805], ["O", 0.5271, 0.9477, 0.9214], ["O", 0.1142, 0.7213, 0.3282], ["N", 0.9205, 0.3744, 0.8921], ["O", 0.5172, 0.3906, 0.5881], ["Sr", 0.4809, 0.9822, 0.2731], ["O", 0.2194, 0.6512, 0.5592], ["O", 0.1449, 0.569, 0.7459], ["Sr", 0.0265, 0.39, 0.8115], ["La", 0.4476, 0.858, 0.5675], ["Sr", 0.3218, 0.0179, 0.6565], ["O", 0.8465, 0.2583, 0.7394], ["Sr", 0.092, 0.7264, 0.8051], ["Sr", 0.7372, 0.9441, 0.3703], ["N", 0.5687, 0.91, 0.4882], ["Sr", 0.5295, 0.769, 0.8714], ["O", 0.4189, 0.3005, 0.3333], ["Sr", 0.9204, 0.6986, 0.3716], ["O", 0.1157, 0.4104, 0.6356], ["O", 0.5704, 0.7749, 0.7639], ["Sr", 0.3435, 0.5207, 0.7654], ["La", 0.6051, 0.7643, 0.6723], ["N", 0.5001, 0.4991, 0.2355], ["Sr", 0.8354, 0.1679, 0.258], ["Sr", 0.7333, 0.5099, 0.4641], ["O", 0.2085, 0.8911, 0.7372], ["Sr", 0.1114, 0.3121, 0.479], ["O", 0.8333, 0.99, 0.6842], ["O", 0.1505, 0.0918, 0.6763], ["Sr", 0.4197, 0.9997, 0.4538], ["Sr", 0.3456, 0.2252, 0.5133], ["O", 0.1453, 0.2718, 0.7797], ["Sr", 0.8117, 0.5264, 0.8958], ["O", 0.654, 0.6465, 0.4096], ["Sr", 0.907, 0.5013, 0.7076], ["Sr", 0.248, 0.4659, 0.2711], ["La", 0.6156, 0.2402, 0.5584], ["O", 0.8373, 0.2055, 0.3482], ["O", 0.68, 0.0674, 0.5899], ["Sr", 0.2193, 0.6551, 0.6644], ["Sr", 0.7635, 0.6368, 0.5926], ["Sr", 0.3342, 0.9624, 0.8962], ["O", 0.3299, 0.8111, 0.8323], ["Sr", 0.9761, 0.4615, 0.3349], ["O", 0.2598, 0.9886, 0.2667], ["O", 0.0422, 0.7341, 0.6429], ["Sr", 0.0083, 0.0816, 0.6078], ["Sr", 0.0176, 0.9548, 0.4536], ["La", 0.6926, 0.1381, 0.6733], ["O", 0.8855, 0.2752, 0.5175], ["La", 0.7891, 0.0263, 0.5223], ["Sr", 0.1022, 0.8141, 0.5535], ["O", 0.0467, 0.7738, 0.8925], ["N", 0.2147, 0.4719, 0.3698], ["N", 0.0087, 0.4504, 0.234], ["O", 0.64, 0.2203, 0.2581], ["O", 0.3658, 0.4679, 0.4963], ["O", 0.7464, 0.6496, 0.6889], ["O", 0.9775, 0.9402, 0.3589], ["O", 0.894, 0.4816, 0.4162], ["Sr", 0.544, 0.3969, 0.6799], ["Sr", 0.8016, 0.0103, 0.7794], ["O", 0.3589, 0.7223, 0.2658], ["Sr", 0.3862, 0.4064, 0.4067], ["O", 0.413, 0.535, 0.6764], ["N", 0.1576, 0.8357, 0.4464], ["Sr", 0.7326, 0.4555, 0.2299], ["La", 0.7076, 0.6372, 0.7897], ["La", 0.7324, 0.123, 0.8992], ["O", 0.5915, 0.2782, 0.8865], ["O", 0.8959, 0.0883, 0.4438], ["La", 0.3331, 0.4667, 0.5887], ["O", 0.6345, 0.6006, 0.8676], ["O", 0.1649, 0.2454, 0.5551], ["Sr", 0.2687, 0.1442, 0.7683], ["N", 0.7225, 0.9117, 0.2793], ["O", 0.2628, 0.1107, 0.8552], ["O", 0.6258, 0.0668, 0.8144], ["O", 0.891, 0.5852, 0.5325], ["O", 0.9141, 0.8946, 0.547], ["La", 0.6412, 0.2771, 0.7924], ["Sr", 0.0976, 0.6068, 0.4679], ["Sr", 0.3177, 0.7321, 0.3577], ["Sr", 0.9636, 0.9398, 0.2679], ["O", 0.3068, 0.5203, 0.8585], ["La", 0.9885, 0.8618, 0.703], ["Sr", 0.4106, 0.3661, 0.8708], ["N", 0.3785, 0.03, 0.5637], ["N", 0.5792, 0.2617, 0.4743], ["H", 0.4797, 0.4873, 0.1983], ["H", 0.9888, 0.5008, 0.2061], ["H", 0.9039, 0.7383, 0.1903], ["H", 0.0316, 0.3892, 0.2117], ["H", 0.5668, 0.2553, 0.9209], ["H", 0.9873, 0.3861, 0.9205], ["H", 0.2475, 0.534, 0.8813], ["H", 0.059, 0.7509, 0.9258]]}, "structure_after_r2scan": {"lattice_angstrom": [[11.0, 0.0, 0.0], [-5.5, 9.526, 0.0], [0.0, 0.0, 27.081]], "sites_fractional": [["Mo", 0.1525, 0.6148, 0.0616], ["S", 0.8194, 0.2826, 0.0049], ["S", 0.8195, 0.283, 0.1204], ["Mo", 0.3203, 0.9497, 0.0618], ["S", 0.9852, 0.6147, 0.0041], ["S", 0.9862, 0.6152, 0.1187], ["Mo", 0.1526, 0.1176, 0.0617], ["S", 0.8209, 0.7858, 0.0035], ["S", 0.8172, 0.7819, 0.1189], ["Mo", 0.3168, 0.4477, 0.0602], ["S", 0.985, 0.1161, 0.0041], ["S", 0.9867, 0.1169, 0.1201], ["Mo", 0.4864, 0.7855, 0.0607], ["S", 0.1501, 0.4485, 0.0033], ["S", 0.1544, 0.4494, 0.1188], ["Mo", 0.4838, 0.2804, 0.0617], ["S", 0.1526, 0.95, 0.0045], ["S", 0.1521, 0.9496, 0.1193], ["Mo", 0.6541, 0.6188, 0.0602], ["S", 0.3189, 0.2815, 0.0031], ["S", 0.3189, 0.2838, 0.119], ["Mo", 0.8207, 0.9505, 0.0627], ["S", 0.4853, 0.6177, 0.0026], ["S", 0.4843, 0.6149, 0.1164], ["Mo", 0.6514, 0.1159, 0.0631], ["S", 0.3188, 0.7828, 0.0036], ["S", 0.3193, 0.7825, 0.1193], ["Mo", 0.8191, 0.4483, 0.0617], ["S", 0.4866, 0.1157, 0.0045], ["S", 0.484, 0.1158, 0.1201], ["Mo", 0.9845, 0.7821, 0.0618], ["S", 0.6518, 0.4485, 0.0041], ["S", 0.651, 0.4503, 0.1178], ["Mo", 0.9862, 0.2832, 0.062], ["S", 0.656, 0.9518, 0.0052], ["S", 0.6528, 0.9497, 0.12], ["La", 0.4234, 0.9103, 0.7633], ["Sr", 0.2459, 0.015, 0.3563], ["Sr", 0.0697, 0.2092, 0.3602], ["N", 0.5134, 0.1665, 0.7192], ["O", 0.9322, 0.7303, 0.2229], ["Sr", 0.7903, 0.2455, 0.4361], ["O", 0.7978, 0.9947, 0.8697], ["O", 0.4498, 0.8739, 0.668], ["Sr", 0.1646, 0.7586, 0.2431], ["Sr", 0.5771, 0.7012, 0.4884], ["O", 0.9315, 0.8747, 0.7871], ["O", 0.4879, 0.4058, 0.7786], ["N", 0.8284, 0.5246, 0.7984], ["Sr", 0.0488, 0.2655, 0.7083], ["O", 0.2185, 0.1908, 0.4326], ["Sr", 0.6055, 0.5828, 0.3173], ["Sr", 0.3519, 0.2373, 0.249], ["O", 0.7574, 0.3731, 0.6385], ["O", 0.5703, 0.7171, 0.5847], ["Sr", 0.5699, 0.7624, 0.2174], ["Sr", 0.0124, 0.9931, 0.869], ["O", 0.7795, 0.5214, 0.3147], ["Sr", 0.6283, 0.2779, 0.3428], ["O", 0.1076, 0.2147, 0.2687], ["O", 0.475, 0.0092, 0.3625], ["Sr", 0.9689, 0.4552, 0.5819], ["O", 0.5149, 0.9409, 0.9266], ["O", 0.1253, 0.7325, 0.3285], ["N", 0.9143, 0.3769, 0.9015], ["O", 0.5188, 0.4017, 0.588], ["Sr", 0.4923, 0.9936, 0.2735], ["O", 0.2231, 0.6532, 0.5625], ["O", 0.1357, 0.5639, 0.7457], ["Sr", 0.028, 0.4024, 0.8172], ["La", 0.4507, 0.8662, 0.5675], ["Sr", 0.3167, 0.0198, 0.6584], ["O", 0.8371, 0.2641, 0.7443], ["Sr", 0.0824, 0.738, 0.8061], ["Sr", 0.7465, 0.9517, 0.3697], ["N", 0.5768, 0.9215, 0.4888], ["Sr", 0.527, 0.7749, 0.8706], ["O", 0.4331, 0.3185, 0.3316], ["Sr", 0.9286, 0.7108, 0.3717], ["O", 0.1032, 0.3954, 0.6349], ["O", 0.5638, 0.7815, 0.7661], ["Sr", 0.341, 0.5306, 0.766], ["La", 0.6044, 0.7752, 0.6725], ["N", 0.5161, 0.5115, 0.2338], ["Sr", 0.8464, 0.1822, 0.2569], ["Sr", 0.7351, 0.517, 0.4644], ["O", 0.2026, 0.8993, 0.7391], ["Sr", 0.1224, 0.3258, 0.4774], ["O", 0.8322, 0.0014, 0.6882], ["O", 0.1509, 0.1056, 0.6781], ["Sr", 0.4288, 0.0088, 0.4533], ["Sr", 0.3518, 0.2363, 0.5121], ["O", 0.1403, 0.2767, 0.7864], ["Sr", 0.8038, 0.5357, 0.896], ["O", 0.6665, 0.6604, 0.408], ["Sr", 0.9026, 0.5115, 0.7102], ["Sr", 0.2595, 0.4754, 0.271], ["La", 0.611, 0.245, 0.5607], ["O", 0.8445, 0.216, 0.3462], ["O", 0.6854, 0.0804, 0.5908], ["Sr", 0.2179, 0.6503, 0.6637], ["Sr", 0.7603, 0.6304, 0.5967], ["Sr", 0.3228, 0.9583, 0.8969], ["O", 0.3162, 0.8045, 0.8338], ["Sr", 0.9853, 0.4735, 0.3358], ["O", 0.2707, 0.0, 0.2662], ["O", 0.0365, 0.7378, 0.6441], ["Sr", 0.0166, 0.1174, 0.6097], ["Sr", 0.0253, 0.9683, 0.4539], ["La", 0.691, 0.1494, 0.6746], ["O", 0.9041, 0.2965, 0.5151], ["La", 0.798, 0.0419, 0.5223], ["Sr", 0.0977, 0.8309, 0.5586], ["O", 0.0361, 0.7854, 0.8934], ["N", 0.2225, 0.4797, 0.3668], ["N", 0.0222, 0.4618, 0.2336], ["O", 0.6489, 0.2328, 0.2565], ["O", 0.3806, 0.4811, 0.4939], ["O", 0.74, 0.6562, 0.6911], ["O", 0.9854, 0.9515, 0.3568], ["O", 0.8997, 0.4928, 0.4165], ["Sr", 0.5346, 0.4015, 0.6817], ["Sr", 0.7907, 0.0175, 0.7814], ["O", 0.3727, 0.7333, 0.2657], ["Sr", 0.3973, 0.4198, 0.4056], ["O", 0.405, 0.5472, 0.6765], ["N", 0.1632, 0.8478, 0.4433], ["Sr", 0.7483, 0.4704, 0.2292], ["La", 0.7026, 0.645, 0.7901], ["La", 0.7165, 0.1275, 0.9009], ["O", 0.5881, 0.2869, 0.8884], ["O", 0.9045, 0.0993, 0.4414], ["La", 0.3369, 0.4773, 0.5874], ["O", 0.6242, 0.6054, 0.869], ["O", 0.175, 0.2585, 0.5526], ["Sr", 0.2673, 0.1525, 0.7682], ["N", 0.7321, 0.9222, 0.2763], ["O", 0.2641, 0.1141, 0.8553], ["O", 0.6098, 0.0662, 0.8188], ["O", 0.8993, 0.602, 0.5314], ["O", 0.9274, 0.9202, 0.5471], ["La", 0.6366, 0.2828, 0.7931], ["Sr", 0.0916, 0.6159, 0.4737], ["Sr", 0.3268, 0.742, 0.3592], ["Sr", 0.9781, 0.9531, 0.2659], ["O", 0.2948, 0.5249, 0.8602], ["La", 0.9834, 0.875, 0.7032], ["Sr", 0.4025, 0.3727, 0.869], ["N", 0.3806, 0.0401, 0.5643], ["N", 0.584, 0.2674, 0.4733], ["H", 0.4955, 0.4974, 0.1965], ["H", 0.0041, 0.5131, 0.2056], ["H", 0.9197, 0.752, 0.1894], ["H", 0.0472, 0.4008, 0.2121], ["H", 0.5536, 0.2639, 0.9219], ["H", 0.0121, 0.4156, 0.9173], ["H", 0.258, 0.5743, 0.8787], ["H", 0.0426, 0.77, 0.9281]]}, "definitions": "The barrier for holes is the channel's valence edge less the insulator's, and that for electrons is the insulator's conduction edge less the channel's. By our own rule, the glass's valence edge passes over one filled level for every 20 anions, which in oxides usually puts it 0.2 to 0.7 eV under the highest, and with nitrogen can put it further. Its conduction edge passes over up to as many empty levels that are spread over fewer than ten atoms.", "notes_on_the_results": {"caveats": ["Half or more of this design's stacks partly crystallised, so its mean barriers aren't those of a wholly amorphous insulator."], "why_null": "Most of this design's stacks have no gap, so charge can cross their interfaces and pin the line-up. The mean barriers are left null, as are those of each stack with no gap."}, "run_times": ["r²SCAN and HSE06 on the channel in our DFT code, 2 runs (3 to 12 atoms): 8 to 30 s each on 16 vCPUs (AMD EPYC, Intel Xeon).", "melt, quench and vibrations of the glass with PET-MAD, 6 runs (100 atoms): 963 to 1,903 s each on 4 vCPUs (AMD EPYC, Intel Xeon).", "r²SCAN relaxation of the glass in our DFT code, 6 runs (100 atoms): 380 to 931 s each on 16 vCPUs (AMD EPYC, Intel Xeon).", "levels of the glass in our DFT code, once with HSE06 and twice with dielectric-dependent PBE0, 6 runs (100 atoms): 345 to 885 s each on 16 vCPUs (AMD EPYC, Intel Xeon).", "melt and quench of the film with PET-MAD, 16 runs (122 atoms): 843 to 2,478 s each on 4 vCPUs (AMD EPYC, Intel Xeon).", "relaxation of the sheet on the film with PET-MAD and D3, 16 runs (158 atoms): 174 to 564 s each on 4 vCPUs (AMD EPYC, Intel Xeon).", "r²SCAN+rVV10 relaxation of the stack in our DFT code, 16 runs (158 atoms): 90 to 187 s each on 16 vCPUs (AMD EPYC, Intel Xeon)."]}